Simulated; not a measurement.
{"formula": "CsLiOsH6", "space_group": "Cm", "property": "Mössbauer parameters", "of": {"nucleus": "189Os"}, "method": {"name": "r²SCAN", "program": "dft", "known_error": "These runs use's own PAW data, which differ from the ground state's."}, "notes": ["The parameters are for atoms at rest. Velocities are for the γ ray of 36.2 keV. The coupling is eQVzz, for the ground level's tabulated quadrupole moment Q of +860 mb (Stone, IAEA, INDC(NDS)-0833, 2021).", "The isomer shift is against a source of ¹⁸⁹Ir, from the density at the nucleus by a straight line that is fitted to the measured shifts of 5 sites. So few sites, none of them in an alloy, make the known error itself unsure, and three of them are complex ions, which we calculated in salts of our own choice. We haven't compared this nucleus's calculated couplings with measured ones.", "Spin–orbit coupling is left out, which can move the gradients at and beside Os. In our tests it moved some heavy elements' by next to nothing, and Bi's in Bi₂Se₃ by over half.", "The remaining notes are on the crystal's structure and ground state.", "The gap in r²SCAN is typically 20 to 30% too narrow, by our tests."], "structure": {"cell": {"a": 9.789, "b": 3.571, "c": 6.609, "beta": 99.97}, "sites": [["Cs", "2a", 0, 0, 0], ["Li", "2a", 0.3293, 0, 0.4765], ["Os", "2a", 0.6358, 0, 0.5364], ["H", "2a", 0.1327, 0, 0.5718], ["H", "2a", 0.495, 0, 0.3489], ["H", "2a", 0.5007, 0, 0.6567], ["H", "2a", 0.6883, 0, 0.7882], ["H", "2a", 0.7009, 0, 0.3145], ["H", "2a", 0.8072, 0, 0.5957]], "relaxed_in": "r²SCAN", "starting_structure": "a calculated one from the Alexandria database"}, "values": {"sites": {"Os": {"isomer_shift_mm_per_s": 0.33, "quadrupole_coupling_mm_per_s": 28.51, "Vzz_1e21_V_per_m2": 40.0, "asymmetry": 0.07, "Vzz_axis": "along b (towards a neighbouring H)"}}}, "ground_state": {"method": "r²SCAN", "program": "dft", "energy_above_hull_meV_per_atom": 43, "magnetic_order": "none"}, "notes_on_the_results": {"notes": ["By Löwdin's projections in the DFT code, Os's d orbitals hold 7.16 electrons, and dxy + dx²−y² − (dxz + dyz)/2 − dz² is −0.41, with z along the axis of Vzz. These counts move charge from anions to cations, so they compare only between sites with like neighbours, and to about 0.03 electron. A positive imbalance makes Vzz more positive, but uneven p orbitals, which aren't counted, often outweigh it."]}, "run_times": {"this_property": ["r²SCAN single point with electric field gradients (9 atoms, 384 k-points): 13 s on 4 vCPUs (Intel Xeon).", "r²SCAN single point (9 atoms, 384 k-points): 19 s on 4 vCPUs (Intel Xeon).", "Together these used 2.1 vCPU-minutes."]}}